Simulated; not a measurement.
{"formula": "Rb2Zr3OF12", "space_group": "R-3m", "property": "elastic stiffness", "method": {"name": "r²SCAN, from the stresses under strains of about 1% with the atoms relaxed, at 0 K", "program": "dft", "known_error": "In our tests of r²SCAN on semiconductors and insulators without moments, the bulk modulus was typically 6% from the measured one (167 crystals), and the shear modulus 4%, mostly too high (57)."}, "notes": ["The constants are the independent ones, in Voigt's notation, with x along a and y in the plane of a and b.", "The first three moduli are a polycrystal's, as Hill's means of Reuss's and Voigt's bounds, and they give the sound speeds and the Debye temperature. The hydrostatic bulk modulus is a single crystal's, in the limit of zero pressure. The minimum conductivity is Cahill's estimate of what vibrations alone would carry in the same solid fully disordered, at high temperature, and isn't the crystal's.", "An elastically stable crystal can still have unstable vibrations.", "The remaining notes are on the crystal's structure and ground state.", "The gap of a halide in r²SCAN is typically 25 to 35% too narrow, by our tests."], "structure": {"cell": {"a": 7.741, "c": 29.829}, "sites": [["Rb", "3a", 0, 0, 0], ["Rb", "3b", 0, 0, 0.5], ["Rb", "6c", 0, 0, 0.1371], ["Zr", "18h", 0.151, 0.849, 0.273], ["O", "6c", 0, 0, 0.2876], ["F", "18f", 0.3513, 0, 0], ["F", "18h", 0.1119, 0.8881, 0.5944], ["F", "18h", 0.1439, 0.8561, 0.2065], ["F", "18h", 0.1636, 0.8364, 0.9257]], "relaxed_in": "r²SCAN", "starting_structure": "a measured one from the Crystallography Open Database"}, "values": {"bulk_modulus_GPa": 63.4, "shear_modulus_GPa": 35.8, "young_modulus_GPa": 90.4, "poisson_ratio": 0.26, "elastically_stable": true, "elastic_constants_GPa": {"C11": 164, "C12": 60.8, "C13": 25.6, "C33": 75.1, "C44": 22.9, "C14": -1.5}, "density_g_per_cm3": 4.43, "hydrostatic_bulk_modulus_GPa": 57.1, "bulk_modulus_bounds_GPa": [57.1, 69.8], "shear_modulus_bounds_GPa": [32.7, 39.0], "universal_anisotropy_index": 1.2, "bulk_over_shear_modulus": 1.77, "young_moduli_along_x_y_z_GPa": [138, 138, 69.3], "linear_compressibilities_along_x_y_z_per_TPa": [3.17, 3.17, 11.2], "longitudinal_sound_speed_km_per_s": 5.01, "transverse_sound_speed_km_per_s": 2.84, "mean_sound_speed_km_per_s": 3.16, "debye_temperature_K": 387, "minimum_lattice_thermal_conductivity_W_per_m_K": 1.0}, "ground_state": {"method": "r²SCAN", "program": "dft", "energy_above_hull_meV_per_atom": 0, "magnetic_order": "none"}, "run_times": {"this_property": ["r²SCAN relaxation in a fixed cell for the elastic constants, 5 runs (36 atoms, 49 k-points): from 12 s (1 step) to 32 s (4 steps) on 16 vCPUs (AMD EPYC), summing to 2.2 min."]}}